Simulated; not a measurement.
{"formula": "Sr4Ta2O9", "space_group": "P6_3/m", "property": "effective masses", "method": {"name": "r²SCAN without spin–orbit coupling or phonons, as the bare bands' conductivity masses, averaged over each edge's carriers at 300 K", "program": "The DFT code and BoltzTraP2 26.3.1", "known_error": "We have no test on bands as narrow as its holes', whose masses depend strongly on the functional, and whose real carriers often hop as small polarons, while in our tests the electrons' masses of 12 semiconductors were 8% off HSE06's."}, "notes": ["A carrier's mass is the harmonic mean over directions.", "The distance to the next band is the least at one k-point, among the states within 0.1 eV of the edge.", "A density-of-states mass gives the effective density of states at 300 K, and can lie under the conductivity mass where a band isn't parabolic.", "The remaining notes are on the crystal's structure and ground state.", "In a wide-gap oxide of Ti, V, Nb, Ta, Mo or W, the gap in r²SCAN is typically 0 to 15% below the measured edge of absorption, by our tests."], "structure": {"cell": {"a": 5.885, "c": 15.69}, "sites": [["Sr", "2a", 0, 0, 0.25], ["Sr", "2b", 0, 0, 0], ["Sr", "4f", "1/3", "2/3", 0.1375], ["Ta", "4f", "1/3", "2/3", 0.6548], ["O", "6h", 0.4495, 0.04, 0.25], ["O", "12i", 0.0823, 0.3506, 0.6029]], "relaxed_in": "r²SCAN", "starting_structure": "a calculated one from the Alexandria database"}, "values": {"electron_mass_mₑ": 1.3, "electron_masses_by_direction_mₑ": {"in the ab plane": 1.1, "along c": 2.0}, "electron_density_of_states_mass_mₑ": 1.1, "effective_density_of_conduction_states_at_300_K_per_cm3": 3e+19, "conduction_bottom_at": "Γ", "distance_to_the_next_conduction_band_eV": 0.0, "hole_mass_mₑ": 6.9, "hole_masses_by_direction_mₑ": {"in the ab plane": 5.6, "along c": 13}, "hole_density_of_states_mass_mₑ": 12, "effective_density_of_valence_states_at_300_K_per_cm3": 1.1e+21, "valence_top_at": "M", "distance_to_the_next_valence_band_eV": 0.0}, "ground_state": {"method": "r²SCAN", "program": "dft", "energy_above_hull_meV_per_atom": 7, "magnetic_order": "none"}, "notes_on_the_results": {"notes": ["The remaining notes are on the crystal's structure and ground state.", "The crystal lies 7 meV per atom above another structure of this formula, one from Alexandria in space group P2_1/c."]}, "run_times": {"this_property": ["r²SCAN single point with band energies, 5 runs (30 atoms, 32 k-points): from 9 s (bands at 18 k-points) to 67 s (bands at 320 k-points) on 16 vCPUs (AMD EPYC), summing to 2.6 min.", "BoltzTraP2, band interpolation and Boltzmann transport (30 atoms, 14 bands, 138 irreducible k-points): 5 s on 4 vCPUs (Intel Xeon).", "Together these used 42 vCPU-minutes."]}}